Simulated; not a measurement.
{"formula": "BaYbFe4O7", "space_group": "P2_1", "property": "electric field gradients and quadrupole couplings", "method": {"name": "r²SCAN+U (U = 2.5 eV on Fe)", "program": "dft", "known_error": "In our tests on 74 crystals, none a known magnet or with a U, 83 quadrupole couplings lay typically 10% from the measured ones, but small ones can be far off, and in four salts with nearly degenerate d orbitals Fe's Mössbauer splittings were mostly 1.6 to 3 times too large."}, "notes": ["The gradients are for atoms at rest. Vzz is the tensor's principal value of largest size. A coupling is the size of eQVzz/h, for the isotope's tabulated quadrupole moment Q (Stone, IAEA, INDC(NDS)-0833, 2021). A site's number counts its element's sites in the structure's order.", "Spin–orbit coupling is left out, which can move the gradients at and beside Yb. In our tests it moved some heavy elements' by next to nothing, and Bi's in Bi₂Se₃ by over half.", "The gradients are those of the magnetic state, whose order, uneven filling of the orbitals or slight distortion can give a site a gradient or an asymmetry that the structure's symmetry forbids. Where it makes a site's atoms differ, the largest is given. An NQR line leaves out the hyperfine field of that order, which would split it.", "The remaining notes are on the crystal's structure and ground state.", "r²SCAN binds trivalent Yb too weakly, by about 0.6 eV for each Yb atom beyond its usual error, and divalent YbCl₂ by 0.4, in our tests against measurement. It also puts Yb's filled 4f levels too high, which narrows the gap of a compound of divalent Yb or closes it.", "Beside the open 4f shell of trivalent Ce, Eu or Yb, the gap in r²SCAN+U usually opens at the 4f levels, and was 4 to 8 times too narrow in our tests on five oxides.", "r²SCAN+U can choose the wrong magnetic order, or give one to a crystal that really has none.", "With a U, an order of the d orbitals can distort a crystal far more than it really does."], "caution": "Some of these results are doubtful; see the notes after them.", "structure": {"cell": {"a": 6.232, "b": 9.126, "c": 6.285, "beta": 91.11}, "sites": [["Ba", "2a", 0.2363, 0, 0.2676], ["Yb", "2a", 0.2447, 0.2521, 0.7501], ["Fe", "2a", 0.0113, 0.8738, 0.771], ["Fe", "2a", 0.2384, 0.6273, 0.4911], ["Fe", "2a", 0.2845, 0.6313, 0.9715], ["Fe", "2a", 0.4987, 0.8706, 0.7339], ["O", "2a", 0.0279, 0.243, 0.4579], ["O", "2a", 0.0488, 0.7795, 0.0383], ["O", "2a", 0.2254, 0.4968, 0.7379], ["O", "2a", 0.2352, 0.4969, 0.2322], ["O", "2a", 0.2458, 0.0007, 0.7197], ["O", "2a", 0.4356, 0.2199, 0.0527], ["O", "2a", 0.461, 0.7716, 0.4431]], "relaxed_in": "r²SCAN+U (U = 2.5 eV on Fe)", "starting_structure": "a calculated one from the Materials Project"}, "values": {"sites": {"Ba": {"Vzz_1e21_V_per_m2": -8.21, "asymmetry": 0.15, "isotope": "137Ba", "quadrupole_coupling_size_MHz": 46.9, "highest_NQR_line_MHz": 23.5}, "Yb": {"Vzz_1e21_V_per_m2": null}, "Fe1": {"Vzz_1e21_V_per_m2": -2.33, "asymmetry": 0.88}, "Fe2": {"Vzz_1e21_V_per_m2": -11.0, "asymmetry": 0.34}, "Fe3": {"Vzz_1e21_V_per_m2": 12.8, "asymmetry": 0.4}, "Fe4": {"Vzz_1e21_V_per_m2": 12.8, "asymmetry": 0.97}, "O1": {"Vzz_1e21_V_per_m2": -2.34, "asymmetry": 0.94, "Vzz_axis": "at 89° to its shortest bond (to Fe)", "isotope": "17O", "quadrupole_coupling_size_MHz": 1.45, "highest_NQR_line_MHz": 0.387}, "O2": {"Vzz_1e21_V_per_m2": -2.11, "asymmetry": 0.79, "Vzz_axis": "at 89° to its shortest bond (to Fe)", "isotope": "17O", "quadrupole_coupling_size_MHz": 1.31, "highest_NQR_line_MHz": 0.359}, "O3": {"Vzz_1e21_V_per_m2": -2.07, "asymmetry": 0.79, "Vzz_axis": "at 79° to its shortest bond (to Fe)", "isotope": "17O", "quadrupole_coupling_size_MHz": 1.28, "highest_NQR_line_MHz": 0.351}, "O4": {"Vzz_1e21_V_per_m2": 1.56, "asymmetry": 0.35, "Vzz_axis": "towards a neighbouring Fe", "isotope": "17O", "quadrupole_coupling_size_MHz": 0.967, "highest_NQR_line_MHz": 0.283}, "O5": {"Vzz_1e21_V_per_m2": -2.28, "asymmetry": 0.96, "Vzz_axis": "at 87° to its shortest bond (to Fe)", "isotope": "17O", "quadrupole_coupling_size_MHz": 1.41, "highest_NQR_line_MHz": 0.376}, "O6": {"Vzz_1e21_V_per_m2": -2.63, "asymmetry": 0.21, "Vzz_axis": "at 89° to its shortest bond (to Fe)", "isotope": "17O", "quadrupole_coupling_size_MHz": 1.63, "highest_NQR_line_MHz": 0.485}, "O7": {"Vzz_1e21_V_per_m2": 1.85, "asymmetry": 0.98, "isotope": "17O", "quadrupole_coupling_size_MHz": 1.15, "highest_NQR_line_MHz": 0.305}}}, "ground_state": {"method": "r²SCAN+U", "program": "dft", "energy_above_hull_meV_per_atom": 30, "magnetic_order": "ferrimagnetic"}, "notes_on_the_results": {"notes": ["In 10²¹ V/m², Vzz comes out as +4.35 (asymmetry 0.60) at Yb. That isn't given as a value, since the f shell may be partly filled, and this calculation can't be relied on for which of its orbitals are filled.", "By Löwdin's projections, O1's p orbital along the axis of Vzz holds 1.73 electrons, and the two across it 1.70 each on average; O5's p orbital along the axis of Vzz holds 1.73 electrons, and the two across it 1.70 each on average; O6's p orbital along the axis of Vzz holds 1.75 electrons, and the two across it 1.70 each on average. These counts move charge from anions to cations, so they compare only between sites with like neighbours, and to about 0.03 electron. In our tests an imbalance of under 0.2 electron followed the gradient poorly.", "Where the asymmetry is near 1, Vzz's sign and axis say little.", "The remaining notes are on the crystal's structure and ground state.", "The crystal's relaxation began in space group I-4 with 13 atoms in the primitive cell, and didn't keep that symmetry.", "One compound that might be among its lowest competing phases, Yb₄Fe₉O₁₇ (structure by analogy, space group C2, with 30 atoms in its primitive cell), went uncalculated, so the energy above the hull may be too low.", "The lowest calculated mixture of competing phases rests on the fitted energy of Fe, with which that metal's compounds are usually off by 0.1 eV for each of its atoms, and seldom by over 0.3. Alloys and other metal-rich compounds of Fe are left out in r²SCAN+U, and one of them might lower the mixture.", "Against the structure on which the magnetic orders were first compared, the lowest one's relaxation strains the crystal by up to 2.4% and shifts atoms by up to 0.20 Å.", "The electrons with a U may settle in several states, and this is the lowest that a search found in this cell.", "The ground state's band edges weren't searched for again with spin–orbit coupling, so its gap with that may be too wide."]}, "run_times": {"this_property": ["r²SCAN+U single point with electric field gradients (26 atoms, 96 k-points, spin-polarised): 5.2 min on 16 vCPUs (AMD EPYC).", "r²SCAN+U single point (26 atoms, 96 k-points, spin-polarised): 5.1 min on 16 vCPUs (AMD EPYC).", "Together these used 2.7 vCPU-hours."]}}